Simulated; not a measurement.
{"formula": "Sn3GeO5", "space_group": "P2_1", "property": "phonon spectrum", "method": {"name": "harmonic phonons by finite displacements in r²SCAN", "program": "The DFT code for the forces and phonopy 4.13 for the dynamical matrices, with our own scripts for the force constants, their interpolation and the sums", "known_error": "In our tests of r²SCAN on insulators without moments, the highest optical frequency at Γ, without any longitudinal shift, was typically 1.3% from the measured one (91 crystals) and the entropy at 298 K 1.2% (62), with nine in ten within about 6 and 4%, but one soft polar mode was 30% too low. Those tests had phonopy's usual interpolation, and not this one, which hasn't been tested against measurement. It's least sure for the softest sound waves, which it can make too stiff or too soft, and so for the displacements, above all in layers, chains or molecules."}, "notes": ["The force constants are from frozen waves at 8 distinct wavevectors, on a superlattice that is at least 10 Å across. 2 further waves were calculated apart, and the interpolation doesn't use them.", "The LO–TO splitting is from Born charges and ε∞ found by perturbation theory with r²SCAN.", "The optical frequencies at Γ are without the shift of the longitudinal modes.", "The sums over the modes are given whether or not the crystal survives to each temperature, and leave out anharmonicity and thermal expansion.", "An instability between the calculated wavevectors could be missed, as could a weak one to a uniform strain.", "The Debye temperature is that of a Debye spectrum with the same mean frequency, and can lie far from the usual one, which rests on the sound waves.", "Wavevectors q are in the reciprocal axes of the conventional cell.", "The values leave out spin–orbit coupling.", "The remaining notes are on the crystal's structure and ground state.", "The gap in r²SCAN is typically 20 to 30% too narrow, by our tests."], "values": {"has_imaginary_modes": false, "highest_frequency_cm-1": 760, "optical_frequencies_at_gamma_cm-1": [33, 42, 52, 63, 74, 76, 83, 87, 96, 103, 109, 117, 120, 134, 137, 159, 160, 178, 179, 188, 194, 200, 208, 226, 227, 242, 248, 263, 269, 282, 317, 323, 334, 366, 369, 396, 397, 398, 427, 458, 462, 518, 573, 642, 645, 688, 689, 693, 720, 750, 757], "highest_longitudinal_frequency_at_gamma_cm-1": 760, "frequencies_at_zone_boundary_cm-1": {"q = (1/2, 0, 1/2)": [21, 45, 55, 56, 62, 65, 78, 81, 88, 90, 103, 106, 110, 112, 121, 125, 141, 144, 178, 181, 187, 194, 207, 209, 221, 229, 236, 237, 243, 246, 249, 253, 303, 317, 337, 340, 387, 391, 399, 402, 415, 432, 453, 457, 528, 532, 670, 679, 686, 698, 709, 711, 741, 743], "q = (0, 1/2, 0)": [30, 30, 35, 35, 49, 49, 54, 54, 79, 79, 92, 92, 107, 107, 121, 121, 136, 136, 169, 169, 174, 174, 193, 193, 201, 201, 229, 229, 247, 247, 266, 266, 308, 308, 327, 327, 374, 374, 396, 396, 425, 425, 461, 461, 575, 575, 644, 644, 690, 690, 721, 721, 756, 756], "q = (1/2, 0, 0)": [31, 39, 44, 50, 61, 66, 72, 74, 81, 86, 93, 100, 117, 118, 129, 131, 139, 146, 150, 153, 165, 180, 191, 201, 202, 212, 224, 227, 251, 261, 279, 282, 292, 315, 341, 353, 358, 369, 386, 415, 419, 420, 468, 488, 534, 541, 651, 651, 686, 702, 703, 719, 754, 758], "q = (0, 0, 1/2)": [34, 37, 44, 52, 61, 70, 75, 81, 86, 93, 94, 101, 115, 121, 124, 132, 139, 140, 174, 181, 190, 192, 200, 206, 217, 223, 234, 240, 247, 258, 263, 275, 285, 305, 341, 344, 355, 378, 400, 406, 413, 418, 471, 477, 520, 556, 657, 665, 688, 703, 710, 732, 742, 746], "q = (1/2, 1/2, 1/2)": [36, 36, 57, 57, 61, 61, 78, 78, 87, 87, 106, 106, 115, 115, 122, 122, 142, 142, 183, 183, 187, 187, 208, 208, 226, 226, 238, 238, 241, 241, 250, 250, 309, 309, 344, 344, 387, 387, 400, 400, 424, 424, 455, 455, 530, 530, 674, 674, 693, 693, 710, 710, 742, 742], "q = (1/2, 1/2, 0)": [38, 38, 53, 53, 64, 64, 67, 67, 86, 86, 103, 103, 108, 108, 127, 127, 148, 148, 151, 151, 176, 176, 197, 197, 202, 202, 226, 226, 254, 254, 278, 278, 306, 306, 346, 346, 366, 366, 395, 395, 423, 423, 479, 479, 537, 537, 651, 651, 694, 694, 709, 709, 757, 757], "q = (0, 1/2, 1/2)": [38, 38, 49, 49, 62, 62, 80, 80, 91, 91, 104, 104, 110, 110, 128, 128, 140, 140, 182, 182, 185, 185, 201, 201, 221, 221, 234, 234, 251, 251, 269, 269, 300, 300, 342, 342, 367, 367, 398, 398, 420, 420, 471, 471, 541, 541, 660, 660, 696, 696, 719, 719, 745, 745]}, "dispersion_cm-1": {"(ζ, 0, 0)": {"ζ = 0": [0, 0, 0, 41, 42, 52, 63, 75, 76, 83, 96, 99, 103, 109, 117, 121, 134, 145, 159, 167, 178, 186, 188, 197, 201, 208, 227, 233, 244, 248, 267, 269, 282, 317, 324, 336, 369, 388, 396, 398, 411, 442, 458, 485, 518, 586, 642, 656, 688, 693, 716, 726, 750, 760], "ζ = 1/4*": [28, 34, 37, 46, 54, 58, 60, 77, 82, 85, 95, 101, 106, 117, 119, 123, 140, 146, 156, 159, 175, 180, 194, 195, 199, 210, 228, 231, 246, 257, 271, 282, 290, 318, 330, 338, 361, 380, 393, 403, 414, 436, 464, 486, 524, 565, 646, 655, 688, 695, 713, 719, 752, 759], "ζ = 1/2": [31, 39, 44, 50, 61, 66, 72, 74, 81, 86, 93, 100, 117, 118, 129, 131, 139, 146, 150, 153, 165, 180, 191, 201, 202, 212, 224, 227, 251, 261, 279, 282, 292, 315, 341, 353, 358, 369, 386, 415, 419, 420, 468, 488, 534, 541, 651, 651, 686, 702, 703, 719, 754, 758]}, "(0, ζ, 0)": {"ζ = 0": [0, 0, 0, 33, 42, 52, 63, 74, 76, 83, 87, 97, 105, 109, 118, 120, 134, 137, 160, 164, 178, 179, 188, 194, 200, 208, 226, 229, 242, 257, 263, 274, 289, 319, 323, 334, 366, 378, 396, 397, 422, 427, 460, 462, 573, 578, 643, 645, 689, 691, 720, 723, 755, 757], "ζ = 1/4*": [17, 20, 25, 38, 39, 49, 60, 70, 77, 81, 89, 95, 105, 107, 119, 121, 135, 137, 164, 166, 177, 177, 190, 194, 200, 206, 227, 229, 243, 253, 264, 270, 296, 319, 321, 332, 369, 377, 396, 397, 423, 426, 460, 462, 574, 577, 644, 645, 689, 691, 721, 722, 755, 757], "ζ = 1/2": [30, 30, 35, 35, 49, 49, 54, 54, 79, 79, 92, 92, 107, 107, 121, 121, 136, 136, 169, 169, 174, 174, 193, 193, 201, 201, 229, 229, 247, 247, 266, 266, 308, 308, 327, 327, 374, 374, 396, 396, 425, 425, 461, 461, 575, 575, 644, 644, 690, 690, 721, 721, 756, 756]}, "(0, 0, ζ)": {"ζ = 0": [0, 0, 0, 42, 45, 52, 63, 76, 76, 83, 93, 96, 103, 110, 117, 122, 134, 158, 159, 169, 178, 179, 188, 194, 207, 208, 227, 235, 245, 248, 263, 269, 282, 317, 329, 345, 369, 379, 396, 398, 412, 443, 458, 479, 518, 577, 642, 668, 688, 693, 712, 724, 750, 757], "ζ = 1/4*": [28, 30, 39, 49, 56, 58, 66, 78, 90, 92, 93, 101, 102, 113, 120, 127, 148, 153, 171, 174, 180, 186, 190, 196, 212, 220, 229, 235, 240, 255, 268, 271, 282, 318, 331, 345, 360, 377, 395, 400, 413, 435, 466, 478, 519, 565, 651, 667, 688, 697, 713, 724, 747, 752], "ζ = 1/2": [34, 37, 44, 52, 61, 70, 75, 81, 86, 93, 94, 101, 115, 121, 124, 132, 139, 140, 174, 181, 190, 192, 200, 206, 217, 223, 234, 240, 247, 258, 263, 275, 285, 305, 341, 344, 355, 378, 400, 406, 413, 418, 471, 477, 520, 556, 657, 665, 688, 703, 710, 732, 742, 746]}}, "density_of_states": {"bin_width_cm-1": 40, "percent_of_modes": [4, 11, 12, 7, 9, 8, 7, 4, 4, 6, 5, 4, 0, 3, 0, 0, 4, 7, 4]}, "mean_frequency_cm-1": 295, "mean_frequency_by_element_cm-1": {"Sn": 121, "Ge": 287, "O": 400}, "debye_temperature_of_the_mean_frequency_K": 565, "widest_gap_cm-1": 56, "branch_groups": [{"branches": 44, "range_cm-1": [0, 502], "kinetic_energy_percent": {"O": 48, "Sn": 41, "Ge": 11}}, {"branches": 2, "range_cm-1": [518, 586], "kinetic_energy_percent": {"O": 94}}, {"branches": 6, "range_cm-1": [642, 732], "kinetic_energy_percent": {"O": 84, "Ge": 16}}, {"branches": 2, "range_cm-1": [741, 760], "kinetic_energy_percent": {"O": 99}}], "zero_point_energy_meV_per_atom": 54.8, "vibrational_free_energy_meV_per_atom": {"50 K": 54, "100 K": 51, "200 K": 36, "298 K": 12, "600 K": -98, "1000 K": -300}, "vibrational_entropy_J_per_K_mol_atoms": {"50 K": 3.6, "100 K": 9.3, "200 K": 19.2, "298 K": 26.7, "600 K": 42.2, "1000 K": 54.5}, "isochoric_heat_capacity_J_per_K_mol_atoms": {"50 K": 5.7, "100 K": 11.1, "200 K": 17.3, "298 K": 20.3, "600 K": 23.5, "1000 K": 24.4}, "isochoric_specific_heat_at_298_K_J_per_g_K": 0.36, "mean_on_site_force_constant_N_per_m": {"Sn": 153, "Ge": 527, "O": 191}, "rms_displacement_along_one_axis_at_298_K_Å": {"Sn": 0.116, "Ge": 0.082, "O": 0.112}, "rms_displacement_along_one_axis_at_0_K_Å": {"Sn": 0.042, "Ge": 0.037, "O": 0.062}, "rms_displacement_by_axis_at_298_K_Å": {"Sn": {"a": 0.119, "b": 0.1, "c": 0.126}, "Ge": {"a": 0.082, "b": 0.088, "c": 0.077}, "O": {"a": 0.109, "b": 0.117, "c": 0.109}}}, "structure": {"cell": {"a": 5.392, "b": 10.031, "c": 5.498, "beta": 93.49}, "sites": [["Sn", "2a", 0.0002, 0, 0.0042], ["Sn", "2a", 0.0592, 0.7475, 0.5074], ["Sn", "2a", 0.4724, 0.2474, 0.0554], ["Ge", "2a", 0.4535, 0.0237, 0.5594], ["O", "2a", 0.1711, 0.6674, 0.8574], ["O", "2a", 0.2388, 0.5762, 0.3614], ["O", "2a", 0.2818, 0.0888, 0.799], ["O", "2a", 0.3212, 0.094, 0.2869], ["O", "2a", 0.4235, 0.8492, 0.5583]], "relaxed_in": "r²SCAN", "starting_structure": "a calculated one from the Open Quantum Materials Database"}, "ground_state": {"method": "r²SCAN", "program": "dft", "energy_above_hull_meV_per_atom": 90, "magnetic_order": "none"}, "notes_on_the_results": {"notes": ["For the interpolation, each force constant, apart from the dipoles' part, which is summed by Ewald's method, is shared among its pair's periodic images, with weights that fall as the seventh power of their distance, and the shares are then adjusted to meet Born and Huang's conditions of rotational invariance and zero stress. That leaves the modes at the superlattice's own wavevectors as they were calculated.", "Calculated apart, the lowest mode is 23 cm⁻¹ at q = (1/4, 0, −1/4), where the interpolation gives 21, and 15 cm⁻¹ at q = (0, 0, 1/8), where the interpolation gives 15.", "The zone's boundary is listed only where a wave doubles the cell. The softest mode there has 98% of its kinetic energy on Sn. Sn moves furthest.", "The dispersion's lines are in the reciprocal axes of the conventional cell, and run from Γ up to the wave that doubles the primitive cell. A point with * is interpolated, which is least sure for the lowest branches, and can make a real mode imaginary, or an imaginary one real. At ζ = 0 the longitudinal modes have their shift for that direction."]}, "run_times": {"this_property": ["r²SCAN single point, 173 runs: from 19 s (18 atoms, 96 k-points) to 17 min (72 atoms, 24 k-points) on 4 vCPUs, summing to 6.5 h.", "r²SCAN single point, 108 runs: from 8 s (18 atoms, 96 k-points) to 8.4 min (144 atoms, 18 k-points) on 16 vCPUs, summing to 2.0 h.", "r²SCAN single point, 19 runs: from 3 s (36 atoms, 48 k-points) to 8 s (144 atoms, 18 k-points) on one H100 GPU, summing to 93 s.", "r²SCAN DFPT permittivity and Born charges with their ground state (18 atoms, 60 k-points, further k-points of its own for the field's response): 32 s on 16 vCPUs (AMD EPYC).", "phonopy, phonon spectrum and thermal properties from given force constants (18 atoms): 12 s on 4 vCPUs (Intel Xeon).", "phonopy, phonon spectrum and thermal properties from given force constants (18 atoms): 34 s on 1 vCPU (Intel Xeon).", "phonopy, phonon density of states from given force constants (18 atoms): 10 s on 1 vCPU (Intel Xeon).", "phonopy, phonon dispersion from given force constants (18 atoms): 1 s on 1 vCPU (Intel Xeon).", "Together these used 58 vCPU-hours and 93 s of an H100."]}}